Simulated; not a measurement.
{"formula": "Mg2Ti3O8", "space_group": "P6_3mc", "property": "relaxed structure and formation energy", "method": {"name": "r²SCAN", "program": "dft", "known_error": "On oxides and halides in our tests, it missed measured formation enthalpies by 0.07 eV per atom and volumes by 1% on average. Its competing phases and elements may have used any of our builds. Put on one zero, their energies agreed within 0.13 meV per atom in nine of ten, but about one magnetic run in fifty ended in another state."}, "notes": ["The hull is built from a list of measured and predicted phases of these elements, in the same method. Most of those were relaxed by a learned potential and then loosely by DFT, which in a few left the potential's cell as it was.", "In our tests the cohesive energies of 22 transition metals missed by 0.4 eV per atom on average, and a compound carries its elements' errors in proportion.", "A label such as Mg1 counts that element's sites, in the structure's order.", "The formation energy is relative to hcp Mg, ω-Ti (lower in r²SCAN than its usual form) and O₂ molecules.", "The relaxed crystal is itself among the listed phases, one from the Materials Project.", "In a wide-gap oxide of Ti, V, Nb, Ta, Mo or W, the gap in r²SCAN is typically 0 to 15% below the measured edge of absorption, by our tests."], "caution": "Some of these results are doubtful; see the notes after them.", "structure": {"cell": {"a": 5.915, "c": 9.341}, "sites": [["Mg", "2b", "1/3", "2/3", 0], ["Mg", "2b", "1/3", "2/3", 0.3931], ["Ti", "6c", 0.1628, 0.8372, 0.6726], ["O", "2a", 0, 0, 0.0649], ["O", "2b", "1/3", "2/3", 0.7856], ["O", "6c", 0.1634, 0.8366, 0.2713], ["O", "6c", 0.4811, 0.5189, 0.5503]], "relaxed_in": "r²SCAN", "before_relaxation": {"source": "a calculated one from the Materials Project", "space_group": "P6_3mc", "cell": {"a": 5.955, "c": 9.508}, "sites": [["Mg", "2b", "1/3", "2/3", 0], ["Mg", "2b", "1/3", "2/3", 0.3952], ["Ti", "6c", 0.1631, 0.8369, 0.6738], ["O", "2a", 0, 0, 0.067], ["O", "2b", "1/3", "2/3", 0.7867], ["O", "6c", 0.1638, 0.8362, 0.2716], ["O", "6c", 0.4811, 0.5189, 0.5518]]}}, "values": {"formation_energy_eV_per_atom": -3.214, "energy_above_hull_meV_per_atom": 48, "cohesive_energy_eV_per_atom": 6.31, "band_gap_eV": 3.17, "gap_is_direct": false, "least_direct_gap_eV": 3.28, "density_g_per_cm3": 3.76, "volume_Å3_per_atom": 10.89, "magnetic_order": "none", "dimensions_of_bonding": 3, "is_polar": true, "nearest_neighbours_Å": {"Ti–O": 1.91, "Mg–O": 1.96}, "neighbours": {"Mg1": "4 O (3 at 1.96 and 1 at 2.00 Å) [MgO₄ tetrahedron, angles 104 to 114°]", "Mg2": "6 O (3 at 2.08 and 3 at 2.11 Å) [MgO₆ octahedron, angles 77 to 95°]", "Ti": "6 O at 1.91 to 2.04 Å [TiO₆ octahedron, angles 82 to 99°]", "O1": "3 Ti at 1.95 Å", "O2": "1 Mg at 2.00 Å and 3 Ti at 2.04 Å", "O3": "2 Ti at 1.91 Å and 1 Mg at 2.08 Å", "O4": "2 Mg at 1.96 and 2.11 Å and 2 Ti at 2.00 Å"}, "shortest_distances_of_other_pairs_Å": {"Ti–Ti": 2.89, "Mg–Ti": 3.14, "Mg–Mg": 3.56}, "lowest_mixture_of_other_formulas": [{"formula": "MgTi2O5", "space_group": "Cmcm", "share_of_atoms": 0.615, "formation_energy_eV_per_atom": -3.275, "structure_is_from": "the Materials Project"}, {"formula": "MgTiO3", "space_group": "R-3", "share_of_atoms": 0.385, "formation_energy_eV_per_atom": -3.241, "structure_is_from": "the Materials Project"}], "energy_above_that_mixture_meV_per_atom": 48}, "notes_on_the_results": {"notes": ["A learned potential took the relaxation's first steps, and DFT finished it. Its relaxation looked for no distortion of lower symmetry, except any that an order of spins or orbitals brings. A separate calculation of its harmonic phonons, in the same method, gave an imaginary mode. That may mean that the crystal would distort at 0 K. These values are for the structure as given.", "Through its 4 O, Mg1 shares corners with 3 Mg (Mg–O–Mg 122°) and 9 Ti. Through its 6 O, Mg2 shares edges with 3 Ti, and corners with 3 Mg (Mg–O–Mg 122°) and 6 Ti. Through its 6 O, Ti shares edges with 1 Mg and 4 Ti, and corners with 5 Mg.", "Learned potentials relaxed some other structures of this formula and put them higher, and DFT didn't calculate them, so one may still be lower. The nearest is in space group C2/m, and is estimated to lie about 15 meV per atom higher.", "No moments survive from a start with parallel spins.", "The band gap is indirect, from a point near k = (0.21, 0.17, 0) to Γ. The least direct gap lies at Γ. Here k is in the reciprocal axes of the conventional cell."]}, "run_times": {"relaxation_and_ground_state": ["The learned potential PET-MAD, first guess at the structure, which DFT may not use (26 atoms): 15 s on 4 vCPUs (AMD EPYC).", "r²SCAN single point, 2 runs (26 atoms): 20 s (48 k-points, spin-polarised) and 26 s (196 k-points) on 4 vCPUs (AMD EPYC).", "r²SCAN relaxation (26 atoms, 48 k-points, 5 steps): 17 s on 4 vCPUs (AMD EPYC).", "r²SCAN single point with band energies (26 atoms, 48 k-points, bands at 49 k-points): 9 s on 16 vCPUs (AMD EPYC).", "r²SCAN single point with band energies, 2 runs (26 atoms, 48 k-points): 13 s (bands at 14 k-points) and 22 s (bands at 22 k-points) on 4 vCPUs (AMD EPYC).", "Together these used 9.9 vCPU-minutes."]}}